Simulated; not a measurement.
{"formula": "Al6C3N2", "space_group": "R-3m", "property": "point defect", "of": {"defect": "Co on Al's site", "site": ["Al", "6c", 0, 0, 0.3087]}, "method": {"name": "HSE06 supercell at one k-point, with the atoms held where r²SCAN left them after a search in PBEsol, and corrected for its size", "program": "VASP 6.6.1, with our DFT code for the band gap and the permittivities, and pydefect 0.10.1 for the correction", "known_error": "Twelve levels of V to Ni in five semiconductors, none an oxide or halide, lay 0.2 eV too near the valence band on average and up to 0.75; those tests had no host whose gap r²SCAN closes."}, "notes": ["Where Co has a partly filled d or f shell, its levels are less sure, since its structures and spins are r²SCAN's, and a hybrid too can misplace such a shell.", "An electron that might trap itself beside it wasn't sought. Only the nearest neighbours are listed, so longer bonds may be left out."], "caution": "Some of these results are doubtful; see the notes after them.", "values": {"host_band_gap_eV": 0.41}, "structure": {"cell": {"a": 3.257, "c": 40.257}, "sites": [["Al", "6c", 0, 0, 0.0873], ["Al", "6c", 0, 0, 0.1893], ["Al", "6c", 0, 0, 0.3087], ["C", "3a", 0, 0, 0], ["C", "6c", 0, 0, 0.1349], ["N", "6c", 0, 0, 0.2636]], "relaxed_in": "r²SCAN", "starting_structure": "a measured one from the Crystallography Open Database"}, "ground_state": {"method": "r²SCAN", "program": "our DFT code", "energy_above_hull_meV_per_atom": 101, "magnetic_order": "none"}, "notes_on_the_results": {"notes": ["Charges from +2 to −4 were calculated, in a supercell of 99 atoms whose images lie 9.8 Å apart. There, at one mean-value k-point, away from Γ, VASP relaxed 31 defect structures with PBEsol, and then, with r²SCAN, the best at each charge that the defect held. A relaxation stops, often at its first step in the second functional, once it is predicted to gain under 4 meV more in the first or 8 meV in the second, and that gain is counted. One that runs out of steps may have up to 50 meV left. The size correction (after Kumagai and Oba) uses a static permittivity of 12.2 to 13.2 by axis, from our DFT code's perturbation theory with r²SCAN. That functional gives this crystal next to no gap, so the permittivity is a rough one, from a coarse k-mesh that avoids the points of high symmetry, and with the response to a field in HSE06. Of three sites it is on the one that is lowest at a charge of 0, by 0.46 and 2.39 eV in PBEsol. Its other charges were started only there, and on another site its levels may differ.", "VASP then ran HSE06 on two of the defect's structures and on the perfect cell, with the atoms held. Those are the states that were stable in r²SCAN or might become so, and the hybrid hasn't tested any other charge. The valence-band top is the perfect cell's highest level, moved by r²SCAN's step from its k-point to the true top, and the gap of 0.4 eV is HSE06's by our DFT code.", "As the Fermi level rises through the gap, the defect's charge seems to go from 0 to −1, then −2. (0/−1) isn't settled: at a charge of 0, a further hole may well be held like the one before it, but this method can't show by how much. (−1/−2) isn't settled: at a charge of −1, a further hole may well be held like the one before it, but this method can't show by how much. It isn't known whether the defect can turn positive.", "Counting from the valence-band top, the study from r²SCAN's energies, in the same gap, has (0/−1) not settled; (−1/−2) not settled. Not all of that study's levels are settled.", "At a charge of −2, with two unpaired electrons and 95% of the atoms' spin on one Co, it has 1 N at 1.97 Å and 3 C at 2.23 Å, where Al had 1 N at 1.81 Å and 3 C at 2.13 Å.", "In HSE06 some of the charge is in a band at a charge of −1, so that state is left out.", "These further numbers aren't settled. A state at a charge of −1 isn't counted, since some of the charge is in a band. If it is counted, then by HSE06's own states, at −1 and −2, (−1/−2) lies 0.12 eV above the valence-band top. The energy of so spread a hole depends on the cell. At its one k-point, the perfect crystal's highest filled level lies 0.12 eV below the valence-band top, and the hole gains up to 0.12 eV by exchange with itself.", "In r²SCAN the crystal's bands meet or nearly do, so its step to the valence-band top is rough.", "The remaining notes are on the crystal's structure and ground state.", "The ground state's bands, in r²SCAN, touch or overlap only slightly, and that functional can close a real gap."]}, "run_times": {"this_property": ["Our DFT code, r²SCAN single point (11 atoms, 100 k-points): 5 s on 4 vCPUs (AMD EPYC).", "Our DFT code, HSE06 single point (11 atoms, 128 k-points): 14 s on 16 vCPUs (AMD EPYC).", "Our DFT code, r²SCAN single point with band energies (11 atoms, 196 k-points, bands at 4 k-points): 6 s on 4 vCPUs (AMD EPYC).", "Our DFT code, r²SCAN DFPT permittivity and Born charges with their ground state (11 atoms, 100 k-points): 41 s on 16 vCPUs (AMD EPYC).", "Our DFT code, HSE06 DFPT permittivity and Born charges with their ground state (11 atoms, 100 k-points): 31 min on 16 vCPUs (AMD EPYC).", "Our DFT code, r²SCAN DFPT Γ-point phonons with their ground state (11 atoms, 100 k-points): 2.1 min on 16 vCPUs (AMD EPYC).", "pydefect, finite-size charge corrections, 34 runs: 1 to 3 s each on 4 vCPUs, summing to 83 s.", "Its runs, timed or not, include those on the perfect crystal, and the semilocal search for the defect's structures."]}}